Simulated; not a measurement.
{"formula": "C20H20I3N4O2Re", "space_group": "P-1", "property": "Bader charges", "method": {"name": "r²SCAN+rVV10, with Bader's analysis of the density", "program": "our DFT code", "known_error": "In our tests on over 100 crystals, our DFT code's and VASP's mean charges of an element differed by 0.01 e in the median, and by about 0.3 e at most, in perchlorates, where our DFT code's match a calculation with all the electrons."}, "notes": ["Sites are numbered by element in the order of the structure's list, and are given only where an element's atoms differ by 0.05 e or more.", "A Bader charge is not an oxidation state: in a salt it's usually smaller, and in an alloy it also counts how the atoms share the space.", "Our own script averages the atoms' charges, and gives any maximum of the density on a bond between two like atoms of a non-metal or metalloid to those atoms.", "The values leave out spin–orbit coupling."], "caution": "The crystal's structure or ground state is in some doubt; see the notes after the results.", "structure": {"cell": {"a": 7.957, "b": 8.95, "c": 9.313, "alpha": 91.8, "beta": 102.1, "gamma": 104.22}, "sites": [["N", "2i", 0.0565, 0.9366, 0.2206], ["N", "2i", 0.105, 0.8255, 0.9195], ["H", "2i", 0.0273, 0.5441, 0.2214], ["H", "2i", 0.1262, 0.3165, 0.5615], ["H", "2i", 0.138, 0.3373, 0.1237], ["H", "2i", 0.1522, 0.8231, 0.621], ["H", "2i", 0.1774, 0.2358, 0.8167], ["H", "2i", 0.2922, 0.1071, 0.2789], ["H", "2i", 0.2995, 0.5099, 0.7746], ["H", "2i", 0.3628, 0.0433, 0.5385], ["H", "2i", 0.3554, 0.9726, 0.9532], ["H", "2i", 0.4935, 0.7745, 0.8677], ["Re", "1a", 0, 0, 0], ["C", "2i", 0.0001, 0.6826, 0.8704], ["C", "2i", 0.0281, 0.2232, 0.5921], ["C", "2i", 0.0586, 0.1798, 0.7344], ["C", "2i", 0.0648, 0.5678, 0.8163], ["C", "2i", 0.1253, 0.855, 0.509], ["C", "2i", 0.2049, 0.0137, 0.3195], ["C", "2i", 0.2429, 0.976, 0.4634], ["C", "2i", 0.2435, 0.5981, 0.8133], ["C", "2i", 0.2785, 0.8556, 0.9145], ["C", "2i", 0.3519, 0.7452, 0.8637], ["O", "2i", 0.2117, 0.1316, 0.0341], ["I", "1h", 0.5, 0.5, 0.5], ["I", "2i", 0.4292, 0.6755, 0.2423]], "relaxed_in": "r²SCAN+rVV10", "starting_structure": "a measured one from the Crystallography Open Database"}, "values": {"mean_charges_e": {"N": -1.34, "H": 0.1, "Re": 2.43, "C": 0.18, "O": -0.98, "I": -0.25}, "charges_of_unlike_sites_e": {"H1": 0.09, "H2": 0.08, "H3": 0.13, "H4": 0.08, "H5": 0.13, "H6": 0.11, "H7": 0.09, "H8": 0.09, "H9": 0.11, "H10": 0.13, "C1": 0.47, "C2": -0.01, "C3": 0.47, "C4": -0.02, "C5": -0.02, "C6": 0.48, "C7": 0.0, "C8": -0.03, "C9": 0.46, "C10": -0.02, "I1": -0.04, "I2": -0.36}, "mean_basin_volumes_Å3": {"N": 12.4, "H": 6.3, "Re": 11.2, "C": 11.4, "O": 16.3, "I": 51.1}}, "ground_state": {"method": "r²SCAN+rVV10", "program": "our DFT code", "energy_above_hull_meV_per_atom": 229, "magnetic_order": "none"}, "notes_on_the_results": {"notes": ["The basins leave out 4% of the cell, where the density is under 0.001 electrons per bohr³.", "The remaining notes are on the crystal's structure and ground state.", "In our tests on crystals of molecules, so narrow a gap in r²SCAN+rVV10 was typically 25 to 40% narrower than HSE06's."]}, "run_times": {"this_property": ["Our DFT code, r²SCAN+rVV10 single point with Bader charges (50 atoms, 72 k-points): 52 s on 16 vCPUs (Intel Xeon)."]}}